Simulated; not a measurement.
{"formula": "ThS3", "space_group": "Cmcm", "property": "effective masses", "method": {"name": "r²SCAN+rVV10 without spin–orbit coupling or phonons, as the bare bands' conductivity masses, averaged over each edge's carriers at 300 K", "program": "The DFT code and BoltzTraP2 26.3.1", "known_error": "We have no test on the bands of thorium, whose masses depend strongly on the functional."}, "notes": ["The layers lie in the ac plane.", "A carrier's mass is the harmonic mean over directions.", "The distance to the next band is the least at one k-point, among the states within 0.1 eV of the edge.", "In reality an actinide's 5f bands are much changed by spin–orbit coupling and by correlation, which are left out, so the figures for any edge that is made of them are only a rough guide.", "Coordinates of k are in the reciprocal axes of the conventional cell.", "The remaining notes are on the crystal's structure and ground state.", "The gap in r²SCAN+rVV10 is typically 20 to 30% too narrow, by our tests."], "caution": "Some of these results are doubtful; see the notes after them.", "structure": {"cell": {"a": 5.46, "b": 18.671, "c": 4.149}, "sites": [["Th", "4c", 0, 0.1721, 0.25], ["S", "4c", 0, 0.722, 0.25], ["S", "8g", 0.192, 0.9149, 0.25]], "relaxed_in": "r²SCAN+rVV10", "starting_structure": "a calculated one from the Alexandria database"}, "values": {"electron_mass_mₑ": 0.84, "electron_masses_by_direction_mₑ": {"along a": 0.3, "along c": 6.5, "along b": 33}, "electron_mass_within_layers_mₑ": 0.57, "electron_density_of_states_mass_mₑ": 2.9, "effective_density_of_conduction_states_at_300_K_per_cm3": 1.2e+20, "conduction_bottom_at": "near k = (0.5, 0, 0)", "distance_to_the_next_conduction_band_eV": 0.14, "hole_mass_mₑ": 1.6, "hole_masses_by_direction_mₑ": {"along a": 0.82, "along c": 1.9, "along b": 5.6}, "hole_mass_within_layers_mₑ": 1.1, "hole_density_of_states_mass_mₑ": 1.8, "effective_density_of_valence_states_at_300_K_per_cm3": 6.1e+19, "valence_top_at": "zone-boundary point k = (0, 1, 0)", "distance_to_the_next_valence_band_eV": 0.44}, "ground_state": {"method": "r²SCAN+rVV10", "program": "dft", "energy_above_hull_meV_per_atom": 52, "magnetic_order": "none"}, "notes_on_the_results": {"notes": ["HSE06 puts the conduction bottom at Γ, so the electrons' masses may differ from these.", "The remaining notes are on the crystal's structure and ground state.", "Another structure of this formula, one built by analogy with a form of US₃, in space group P2_1/m, lies 10 meV per atom below the crystal."]}, "run_times": {"this_property": ["r²SCAN+rVV10 single point with band energies, 2 runs (8 atoms, 48 k-points): 9 s (bands at 1 k-point) and 13 s (bands at 60 k-points) on 4 vCPUs (Intel Xeon).", "r²SCAN+rVV10 single point with band energies, 4 runs (8 atoms, 48 k-points): from 7 s (bands at 255 k-points) to 16 s (bands at 320 k-points) on 16 vCPUs (Intel Xeon), summing to 52 s.", "BoltzTraP2, band interpolation and Boltzmann transport (8 atoms, 6 bands, 548 irreducible k-points): 6 s on 4 vCPUs (AMD EPYC).", "Together these used 16 vCPU-minutes."]}}